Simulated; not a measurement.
{"title": "HF splitting its H–F bond over AlF₂ and N, with H₂O as the proton's relay, on AlN(0001), with three F for every four top Al atoms", "sort": "a cation's further halogenation", "process": "chemical etching, by neutral molecules or atoms in a vacuum, with no ions, light or solvent", "equation": "*AlF₂ + *N + HF(g) + H₂O(g) → *AlF₂–F + *N–H + H₂O(g)", "notation": "A star marks an atom that is bound to the rest of the solid, a dot a dangling bond, and (g) one molecule or atom in the gas. A cation is written with every halogen that touches it, shared ones included, and without its other anions, so that isn't its valence.", "surface": "AlN(0001), with three F for every four top Al atoms.", "molecules": ["HF, hydrogen fluoride", "H₂O, water"], "series": [{"series": "A molecule parts over two of the surface's atoms (the etchant: HF; the surface: AlN(0001), with three F for every four top Al atoms; the site: 1; the cation's halogens: F₂; the atoms to which its halves are drawn: Al and N)", "what_changes": "the proton's relay", "here": "H₂O"}, {"series": "A molecule parts over two of the surface's atoms (the etchant: HF; the proton's relay: H₂O; the cation's halogens: F₂; the atoms to which its halves are drawn: a cation and N)", "what_changes": "the surface and its site", "here": "AlN(0001), with three F for every four top Al atoms; site 1, Al and N"}], "method": {"slab": "The slab was cut from the bulk crystal, with 4 bilayers, and H on three in four of the back's N atoms, which fills its bands. The lowest 2 bilayers and those H are held. The top's arrangement is the lowest in DFT of several that annealing with the learned potential PET-MAD-S proposed. For this record DFT relaxed all but the 57 held atoms of the slab's 114 (Al₄₈N₄₈H₉F₉), in a periodic cell of 10.75 by 10.75 Å at 120° (1.00 nm²) that is 25 Å high. The cell's sides and the held atoms' places were set beforehand, with our DFT code, another plane-wave PAW code.", "dft": "Plane-wave PAW DFT in VASP 6.6.1, with a cutoff of 500 eV, the Γ point alone, Gaussian smearing of 0.01 eV and a dipole correction. Each gas is one molecule in a box, at the same cutoff. The PAW datasets are VASP's Al, F_GW_new, H_GW, N_GW_new and O_GW_new, whose projectors are applied in real space on slabs. Structures were converged on r²SCAN+rVV10's own forces, to 0.03 eV/Å unless a doubt says otherwise, by our optimiser, in which a learned potential only chooses the next point. Each energy is then a single point from a fresh start, with its total moment held at a whole number. Where a closed shell on a slab had orbitals that polarise easily, or a narrow gap, a start with opposed moments was tried too, and a triplet if that won, if the gap was narrow or, in r²SCAN+rVV10, if one atom had filled and empty levels close together. A molecule with a small gap was tried at other total moments. Other methods began from r²SCAN+rVV10's moments, and on a slab kept an open shell's total. The lowest state is given, and that search can miss a lower one. The values in HSE06-D3(BJ), rev-vdW-DF2 and RPBE are such single points on r²SCAN+rVV10's structures, and not those methods' own minima or saddles. RPBE has no dispersion term, so can put a state that dispersion binds, as it does a large adsorbed molecule, far too high. Short launches in RPBE start each run, seed its spins, and print the charges of r²SCAN+rVV10's orbitals, which they then hold still. Their energies and forces, of which VASP can warn, aren't used. HSE06's exact exchange is on VASP's coarser grid (PRECFOCK = Fast), which by an estimate puts about 1% of such cases off by 0.02 to 0.05 eV, or over 10% of a small value.", "search": "Paths were searched with the potential PET-MAD (PET-MAD-S 1.6, learned from r²SCAN without spin), with D3(BJ) added. From 3 choices of reacting atoms it relaxed 336 poses with the bonds half made, tried to climb from 55 of them to saddles, and drove the bonds from 30 other starts, and found 6 paths, repeats included. 4 of the lowest paths were then tried in DFT. The record gives one that runs downhill from the gas if there is one, and otherwise the lowest, preferring those without side reactions. Each saddle has a negative curvature in DFT, and was followed down on both sides. A lower path, or another reaction altogether, may exist. Any barrier between the gas and the path's start wasn't searched for in DFT. Beside those counts, a second search from 40 new starts, with another learned potential, offered DFT no further path.", "zero_point_terms": "They are harmonic, from the vibrations of 14 atoms at and around the reacting bonds, with all the others held. DFT's are from central differences of 0.03 Å, which soften the turning of an X–H, so that a free H₂'s or HF's reads up to about 200i cm⁻¹. "}, "known_errors": ["This sort of step hasn't been checked against measurements. Where 17 saddles from the same search were set against experiments, mostly for small molecules on silicon and metals, r²SCAN+rVV10's energy from the gas was off by 0.38 eV on average (70% of their mean size), and too low in 16. These checks, and any counts of repeated searches, are from calculations in our DFT code, another code. The quickest 26 of 28 steps that were searched afresh in both codes had the same sort of outcome, though in one a search found only a part of the path. Their r²SCAN+rVV10 barriers and other energies differed by a mean 0.018 eV (under 2%), and by at most 0.05 eV but for two reaction energies (0.13 and 0.28 eV), whose searches probably found different products. The other 2 weren't compared.", "In a random 44 steps with a whole barrier, a harder search from another seed moved that by a mean 0.04 eV (3%), and lowered no highest saddle by over 0.05 eV, but in two it found only a barrier 0.3 or 0.5 eV (5 or 48%) higher. Of eight with a partial or stray path, it lowered one by 1.05 eV (75% of those barriers' mean). Of 11 with no barrier, it gave a saddle in one. ", "Energies are electronic ones, extrapolated to no smearing, with no zero-point, thermal or entropy terms and no spin–orbit coupling. They hold for this slab and coverage, and the slab's size wasn't varied for this case."], "doubts": ["Some of these results are doubtful; see the notes after them."], "reacting_bonds": {"mechanism_searched": "The molecule's F goes to Al. Its H goes to N. The proton goes by way of H₂O, which takes it and gives up one of its own.", "site_and_mechanism": "over two bonded atoms", "bonds_to_form": ["Al87–F115", "O117–H116", "N75–H118"], "bonds_to_break": ["F115–H116", "O117–H118"], "bonds_free_to_break_or_stay": ["Al87–N75"]}, "outcome": "Two saddles were found on the path. The step's largest rise is from the adsorbed complex to the products apart. The reacting atom loses a halogen on the way, so the path doesn't end in the named product.", "values": [{"quantity": "barrier, for a later part of the step, on a path to another product", "definition": "The energy of saddle 1 less that of the adsorbed complex. It's the path's largest rise from a minimum to a later saddle. The path itself starts 0.20 eV above the latter, and no barrier between those two was calculated.", "eV": {"r²SCAN+rVV10": 2.46, "HSE06-D3(BJ)": 2.55, "rev-vdW-DF2": 2.35, "RPBE": 2.62}, "agreement": "The slab's 3 methods with dispersion span 0.20 eV, or 8% of r²SCAN+rVV10's value.", "zero_point_term_to_add_eV": {"r²SCAN+rVV10": -0.15}}, {"quantity": "saddle's energy from the gas, for a later part of the step, on a path to another product", "definition": "The energy of saddle 1 less that of the reactants apart. It's negative where the saddle lies below the gas's level.", "eV": {"r²SCAN+rVV10": -1.87, "HSE06-D3(BJ)": -1.55, "rev-vdW-DF2": -1.34, "RPBE": -0.25}, "agreement": "The slab's 3 methods with dispersion agree on the sign, and span 0.53 eV, or 28% of r²SCAN+rVV10's value. RPBE, without dispersion, has the same sign as r²SCAN+rVV10.", "zero_point_term_to_add_eV": {"r²SCAN+rVV10": 0.08}}, {"quantity": "reverse barrier, for a part of the step, with further reactions", "definition": "The energy of saddle 1 less that of the path's end. It's the largest such rise on the way back from the path's end. It isn't that of the equation as written, since other bonds have changed too (in the path's end, Al87–F107 parted).", "eV": {"r²SCAN+rVV10": 1.1, "HSE06-D3(BJ)": 1.03, "rev-vdW-DF2": 1.03, "RPBE": 1.05}, "agreement": "The slab's 3 methods with dispersion span 0.07 eV, or 6% of r²SCAN+rVV10's value.", "zero_point_term_to_add_eV": {"r²SCAN+rVV10": -0.13}}, {"quantity": "largest rise, with further reactions", "definition": "Each method's own largest rise from one state to a later one, between the reactants and the products, among the states that it calculated. In r²SCAN+rVV10 it's from the adsorbed complex to the products apart. In r²SCAN+rVV10 its surface after the step lies 1.09 eV above the lowest product found, so a better way to the gas may need up to that much less. It isn't that of the equation as written, since other bonds have changed too (in the surface after the step, Al87–F107 parted).", "eV": {"r²SCAN+rVV10": 3.86, "HSE06-D3(BJ)": 3.86, "rev-vdW-DF2": 3.69, "RPBE": 3.33}, "agreement": "The slab's 3 methods with dispersion span 0.17 eV, or 4% of r²SCAN+rVV10's value.", "zero_point_term_to_add_eV": {"r²SCAN+rVV10": -0.09}}, {"quantity": "adsorption energy", "definition": "The energy of the adsorbed complex less that of the reactants apart. It's negative where the gas binds, before it reacts. Only places near the reacting sites were searched.", "eV": {"r²SCAN+rVV10": -4.33, "HSE06-D3(BJ)": -4.1, "rev-vdW-DF2": -3.69, "RPBE": -2.87}, "agreement": "The slab's 3 methods with dispersion agree on the sign, and span 0.64 eV, or 15% of r²SCAN+rVV10's value. RPBE, without dispersion, has the same sign as r²SCAN+rVV10.", "zero_point_term_to_add_eV": {"r²SCAN+rVV10": 0.23}}, {"quantity": "reaction energy, with further reactions", "definition": "The energy of the products apart less that of the reactants apart. It's negative where the step releases energy. The surface after was relaxed from this path's end, and may not be in its lowest form. It isn't that of the equation as written, since other bonds have changed too (in the surface after the step, Al87–F107 parted).", "eV": {"r²SCAN+rVV10": -0.47, "HSE06-D3(BJ)": -0.23, "rev-vdW-DF2": 0.0, "RPBE": 0.46}, "agreement": "The slab's 3 methods with dispersion span 0.47 eV, or 100% of r²SCAN+rVV10's value. RPBE, without dispersion, has the opposite sign to r²SCAN+rVV10.", "zero_point_term_to_add_eV": {"r²SCAN+rVV10": 0.14}}, {"quantity": "reaction energy to the lowest product found", "definition": "The same equation's energy, to the lowest product found, which another step's search on this surface had reached, and DFT relaxed again here. No path to that product was calculated. This case's series take this value. In it N75 is bonded to Al88, Al96, Al63 and Al87; N79 is bonded to H118, Al91, Al89 and Al67; Al87 is bonded to N74, F115, F107, N75, N83 and F106; F115 is bonded to Al92 and Al87; H118 is bonded to N79. The lowest product also has Al85–F114 formed, and N79–Al92 parted, which its energy includes.", "eV": {"r²SCAN+rVV10": -1.56, "HSE06-D3(BJ)": -1.32, "rev-vdW-DF2": -1.22, "RPBE": -0.63}, "agreement": "The slab's 3 methods with dispersion agree on the sign, and span 0.34 eV, or 22% of r²SCAN+rVV10's value. RPBE, without dispersion, has the same sign as r²SCAN+rVV10."}, {"quantity": "reaction energy before anything leaves, with further reactions", "definition": "The energy of the path's end less that of the reactants apart. It isn't that of the equation as written, since other bonds have changed too (in the path's end, Al87–F107 parted).", "eV": {"r²SCAN+rVV10": -2.96, "HSE06-D3(BJ)": -2.58, "rev-vdW-DF2": -2.37, "RPBE": -1.3}, "agreement": "The slab's 3 methods with dispersion agree on the sign, and span 0.59 eV, or 20% of r²SCAN+rVV10's value. RPBE, without dispersion, has the same sign as r²SCAN+rVV10.", "zero_point_term_to_add_eV": {"r²SCAN+rVV10": 0.21}}, {"quantity": "desorption energy of what leaves, with further reactions", "definition": "The energy of the products apart less that of the path's end. It includes the surface's relaxation afterwards, and no barrier to it was searched for. In r²SCAN+rVV10 its surface after the step lies 1.09 eV above the lowest product found, so a better way to the gas may need up to that much less. It isn't that of the equation as written, since other bonds have changed too (in the surface after the step, Al87–F107 parted; in the path's end, Al87–F107 parted).", "eV": {"r²SCAN+rVV10": 2.49, "HSE06-D3(BJ)": 2.35, "rev-vdW-DF2": 2.37, "RPBE": 1.76}, "agreement": "The slab's 3 methods with dispersion agree on the sign, and span 0.14 eV, or 6% of r²SCAN+rVV10's value. RPBE, without dispersion, has the same sign as r²SCAN+rVV10.", "zero_point_term_to_add_eV": {"r²SCAN+rVV10": -0.07}}], "notes": ["Where two minima follow each other on the path, the saddle between them wasn't located. They can differ in conformation or in bonding."], "states": {"about": "All of these are r²SCAN+rVV10's, unless a key names another method. An atom's number is its place in the cell, and a bonded neighbour is any atom within about 1.3 times the sum of the covalent radii, which at a saddle can be a mere contact. Energies count from the surface before the step, with any arriving gas far away. An imaginary wavenumber is from DFT's curvature along a direction that the optimiser's model gave, so its size is roughly a lower limit. Stiff vibrations are the harmonic ones above 1300 cm⁻¹, of the atoms around the reacting bonds alone. A slab's gap and edges are those of the whole thin slab at its k-points, surface states and underside included, so they aren't the material's own. Where a molecule has no bound empty level, its LUMO is a state of its box. The dipole is the whole cell's, and is positive where its positive end is on top. Bader's charges are from VASP's smooth valence density, in basins that critic2 found, and in tests lay up to 0.23 e from those of our DFT code (about 6% of Si's, and 10% of H's). ", "in_order": [{"state": "the surface before the step", "is": "a minimum", "lengths_Å": {"Al87–N75": 1.95}, "bonded_neighbours_Å": {"N75": "Al88 1.91, Al96 1.93, Al63 1.94, Al87 1.95", "Al87": "N74 1.87, N83 1.95, N75 1.95, F106 2.10, F107 2.12"}, "bader_charges_e": {"N75": -2.37, "Al87": 2.44}, "gap_eV": {"r²SCAN+rVV10": 3.47, "HSE06-D3(BJ)": 3.95}, "band_edges_from_the_vacuum_eV": {"r²SCAN+rVV10": {"highest_filled": -8.38, "lowest_empty": -4.91}, "HSE06-D3(BJ)": {"highest_filled": -9.03, "lowest_empty": -5.08}}, "dipole_e_Å": -2.26}, {"state": "the first arriving gas", "is": "a molecule of HF", "lengths_Å": {"F115–H116": 0.92}, "stiff_vibrations_per_cm": [4055], "bonded_neighbours_Å": {"F115": "H116 0.92", "H116": "F115 0.92"}, "bader_charges_e": {"F115": -0.77, "H116": 0.77}, "homo_lumo_gap_eV": {"r²SCAN+rVV10": 9.72, "HSE06-D3(BJ)": 10.73}}, {"state": "the second arriving gas", "is": "a molecule of H₂O", "lengths_Å": {"O117–H118": 0.96}, "stiff_vibrations_per_cm": [1629, 3778, 3882], "bonded_neighbours_Å": {"O117": "H118 0.96, H119 0.96", "H118": "O117 0.96"}, "bader_charges_e": {"O117": -1.25, "H118": 0.62}, "homo_lumo_gap_eV": {"r²SCAN+rVV10": 7.19, "HSE06-D3(BJ)": 7.95}}, {"state": "the adsorbed complex", "is": "a minimum off the path, the lowest that was found with the gas whole, which may lie at another site", "energy_eV": -4.33, "lengths_Å": {"O117–H116": 2.96, "F115–H116": 1.14, "O117–H118": 0.99, "F115–Al95": 1.78, "O117–Al87": 1.85}, "stiff_vibrations_per_cm": [1314, 1416, 1586, 3363, 3443], "bonded_neighbours_Å": {"Al87": "O117 1.85, N75 1.86, N74 1.86, N83 1.89", "Al95": "F115 1.78, N82 1.86, N73 1.87, N83 1.89", "F115": "H116 1.14, Al95 1.78", "H116": "F115 1.14, F110 1.18", "O117": "H118 0.99, H119 0.99, Al87 1.85", "H118": "O117 0.99"}, "bader_charges_e": {"Al87": 2.43, "Al95": 2.44, "F115": -0.81, "H116": 0.76, "O117": -1.43, "H118": 0.72, "sum over the atoms from the gas": -0.04}, "gap_eV": {"r²SCAN+rVV10": 3.49, "HSE06-D3(BJ)": 3.98}, "dipole_e_Å": -2.61, "other_bonds_since_the_reactants": "Al87–O117, Al95–F115 and F110–H116 formed, and Al87–F106, Al87–F107, Al89–F108, Al94–F112 and Al95–F113 parted"}, {"state": "the path's start", "is": "a minimum", "energy_eV": -4.13, "lengths_Å": {"Al87–F115": 1.81, "O117–H116": 2.89, "N75–H118": 3.85, "F115–H116": 1.08, "O117–H118": 0.99, "Al87–N75": 1.89}, "other_bonds_since_the_reactants": "Al88–F107, Al90–F112, Al94–F114, Al96–O117 and F110–H116 formed, and Al87–F106, Al89–F109, Al94–F112, Al94–F113 and Al96–F114 parted"}, {"state": "saddle 1", "is": "a saddle", "energy_eV": -1.87, "lengths_Å": {"Al87–F115": 1.83, "O117–H116": 2.93, "N75–H118": 1.45, "F115–H116": 1.11, "O117–H118": 1.11, "Al87–N75": 1.87}, "angles_deg": {"H116–F115–Al87": 110, "N75–Al87–F115": 105, "F115–H116–O117": 73, "H118–O117–H116": 69, "O117–H118–N75": 151, "Al87–N75–H118": 89}, "imaginary_wavenumber_per_cm": 598, "stiff_vibrations_per_cm": [1341, 1558, 2000, 3789], "bonded_neighbours_Å": {"N75": "Al87 1.87, Al88 1.90, Al63 1.95", "Al87": "F115 1.83, N74 1.85, N75 1.87, N83 1.89", "F115": "H116 1.11, Al87 1.83", "H116": "F115 1.11, F110 1.20", "O117": "H119 0.96, H118 1.11, Al96 1.82", "H118": "O117 1.11"}, "bader_charges_e": {"N75": -2.27, "Al87": 2.44, "F115": -0.82, "H116": 0.75, "O117": -1.4, "H118": 0.6}, "gap_eV": {"r²SCAN+rVV10": 3.34, "HSE06-D3(BJ)": 3.82}, "dipole_e_Å": -1.97, "other_bonds_since_the_reactants": "Al94–F114, Al96–O117 and F110–H116 formed, and N75–Al96, Al87–F106, Al87–F107 and Al94–F113 parted"}, {"state": "intermediate 1", "is": "a minimum", "energy_eV": -2.59, "lengths_Å": {"Al87–F115": 1.8, "O117–H116": 3.09, "N75–H118": 1.01, "F115–H116": 1.1, "O117–H118": 2.08, "Al87–N75": 1.86}, "other_bonds_since_the_reactants": "Al88–F107, Al94–F114, Al96–O117 and F110–H116 formed, and N75–Al96, Al87–F106, Al87–F107 and Al94–F113 parted"}, {"state": "intermediate 2", "is": "a minimum", "energy_eV": -2.6, "lengths_Å": {"Al87–F115": 1.88, "O117–H116": 3.45, "N75–H118": 1.02, "F115–H116": 1.07, "O117–H118": 2.35, "Al87–N75": 1.98}, "other_bonds_since_the_reactants": "Al88–O117, Al94–F114, Al96–O117 and F110–H116 formed, and N75–Al96 parted"}, {"state": "saddle 2", "is": "a saddle", "energy_eV": -2.23, "lengths_Å": {"Al87–F115": 1.88, "O117–H116": 1.95, "N75–H118": 1.01, "F115–H116": 0.98, "O117–H118": 2.03, "Al87–N75": 1.96}, "angles_deg": {"H116–F115–Al87": 116, "N75–Al87–F115": 99, "F115–H116–O117": 116, "H118–O117–H116": 81, "O117–H118–N75": 138, "Al87–N75–H118": 101}, "imaginary_wavenumber_per_cm": 660, "stiff_vibrations_per_cm": [3106, 3584, 3827], "bonded_neighbours_Å": {"N75": "H118 1.01, Al88 1.89, Al63 1.95, Al87 1.96", "Al87": "N74 1.87, N83 1.95, N75 1.96, F115 1.88, F106 2.08, F107 2.39", "F115": "H116 0.98, Al87 1.88", "H116": "F115 0.98", "O117": "H119 0.96, Al96 1.73", "H118": "N75 1.01"}, "bader_charges_e": {"N75": -1.98, "Al87": 2.47, "F115": -0.83, "H116": 0.8, "O117": -1.46, "H118": 0.36}, "gap_eV": {"r²SCAN+rVV10": 3.42, "HSE06-D3(BJ)": 3.91}, "dipole_e_Å": -1.87, "other_bonds_since_the_reactants": "Al94–F114 and Al96–O117 formed, and N75–Al96 parted"}, {"state": "the path's end", "is": "a minimum", "energy_eV": -2.96, "lengths_Å": {"Al87–F115": 1.74, "O117–H116": 1.06, "N75–H118": 1.01, "F115–H116": 1.33, "O117–H118": 2.35, "Al87–N75": 1.99}, "stiff_vibrations_per_cm": [1659, 2252, 3514, 3756], "bonded_neighbours_Å": {"N75": "H118 1.01, Al88 1.89, Al63 1.94, Al87 1.99", "Al87": "F115 1.74, F106 2.15, N74 1.89, N83 1.93, N75 1.99", "F115": "Al87 1.74", "H116": "O117 1.06", "O117": "H119 0.97, H116 1.06, Al96 1.83", "H118": "N75 1.01"}, "bader_charges_e": {"N75": -1.94, "Al87": 2.47, "F115": -0.82, "H116": 0.72, "O117": -1.43, "H118": 0.31}, "gap_eV": {"r²SCAN+rVV10": 3.44, "HSE06-D3(BJ)": 3.92}, "dipole_e_Å": -1.9, "other_bonds_since_the_reactants": "Al94–F114 and Al96–O117 formed, and N75–Al96 and Al87–F107 parted"}, {"state": "the surface after the step", "is": "a minimum", "lengths_Å": {"Al87–F115": 1.67, "N75–H118": 1.02, "Al87–N75": 1.93}, "stiff_vibrations_per_cm": [3432], "bonded_neighbours_Å": {"N75": "H118 1.02, Al88 1.87, Al63 1.90, Al87 1.93", "Al87": "F115 1.67, F106 2.35, N83 1.91, N74 1.92, N75 1.93", "F115": "Al87 1.67", "H118": "N75 1.02"}, "bader_charges_e": {"N75": -2.0, "Al87": 2.45, "F115": -0.85, "H118": 0.39}, "gap_eV": {"r²SCAN+rVV10": 3.37, "HSE06-D3(BJ)": 3.84}, "band_edges_from_the_vacuum_eV": {"r²SCAN+rVV10": {"highest_filled": -8.56, "lowest_empty": -5.19}, "HSE06-D3(BJ)": {"highest_filled": -9.23, "lowest_empty": -5.39}}, "dipole_e_Å": -2.42, "other_bonds_since_the_reactants": "N81–Al96, Al94–F114 and Al95–F106 formed, and N75–Al96, N81–Al94 and Al87–F107 parted"}, {"state": "the leaving gas", "is": "a molecule of H₂O", "lengths_Å": {"O117–H116": 0.96}, "stiff_vibrations_per_cm": [1637, 3780, 3884], "bonded_neighbours_Å": {"H116": "O117 0.96", "O117": "H119 0.96, H116 0.96"}, "bader_charges_e": {"H116": 0.62, "O117": -1.23}, "homo_lumo_gap_eV": {"r²SCAN+rVV10": 7.2, "HSE06-D3(BJ)": 7.96}}]}, "structures": {"about": "Positions in Å of the reacting groups and the atoms that hold them, with the vacuum along +z. The minima and saddles are r²SCAN+rVV10's. The slab is periodic in its plane, so two bonded atoms may be printed a cell apart.", "the path's start": "Al63 0.89 1.57 12.59; N74 3.61 0.04 14.53; N75 0.87 1.59 14.50; N83 0.94 -1.51 14.42; Al87 1.81 0.05 15.07; Al88 1.88 3.14 15.09; Al96 -0.94 1.58 14.97; F106 4.53 -1.46 16.79; F107 2.78 1.95 16.28; F110 -0.63 -1.34 16.72; F115 1.39 -0.23 16.81; H116 0.49 -0.83 16.91; O117 -1.15 1.56 16.83; H118 -1.93 1.01 17.08; H119 -1.33 2.47 17.15", "saddle 1": "Al63 0.89 1.57 12.66; N74 3.60 -0.05 14.38; N75 1.02 1.59 14.61; N83 0.89 -1.54 14.43; Al87 1.87 -0.03 15.02; Al88 1.96 3.20 14.96; Al96 -1.39 1.69 15.34; F106 4.37 -1.24 16.71; F107 3.34 1.67 16.44; F110 -0.54 -1.35 16.78; F115 1.51 -0.32 16.78; H116 0.58 -0.91 16.89; O117 -0.23 1.89 16.72; H118 0.55 1.66 15.97; H119 -0.20 1.45 17.57", "saddle 2": "Al63 0.94 1.53 12.61; N74 3.69 -0.02 14.31; N75 1.23 1.50 14.53; N83 0.94 -1.54 14.58; Al87 2.08 -0.11 15.26; Al88 1.92 3.19 15.01; Al96 -1.72 1.69 15.60; F106 3.29 -1.42 16.34; F107 3.46 1.45 16.43; F110 -0.77 -1.32 16.83; F115 1.37 -0.06 17.00; H116 0.40 -0.07 17.08; O117 -0.49 1.64 16.82; H118 0.31 1.43 14.96; H119 -0.74 1.95 17.70", "the path's end": "Al63 0.94 1.54 12.58; N74 3.65 -0.01 14.36; N75 1.19 1.54 14.51; N83 0.91 -1.56 14.56; Al87 1.98 -0.12 15.26; Al88 1.92 3.22 14.96; Al96 -1.77 1.66 15.56; F106 3.21 -1.53 16.34; F107 3.75 1.50 16.57; F110 -0.92 -1.63 16.83; F115 1.33 0.16 16.85; H116 0.23 0.89 16.99; O117 -0.62 1.52 16.98; H118 0.21 1.48 14.79; H119 -1.06 1.47 17.84"}, "notes_on_the_results": {"doubts": ["The slab is undoped, so the field of the crystal's spontaneous polarisation isn't screened by carriers. Its lowest empty level lies at its back, which narrows its gap and can take an adsorbate's electron. In the pattern that was calculated for this cell, two F in three lean into uneven bridges.", "By the path's end, Al87–F107 parted too. The equation doesn't show that, and the energies include it.", "By the surface after the step, N81–Al94 parted too. The equation doesn't show that, and the energies include it.", "Another proposed path, which might be lower, came to nothing in DFT. It reacted in another way first.", "One of the potential's lowest adsorbed complexes reacted as DFT relaxed it, by this step or another, so there may be a way with no barrier.", "By the path's start F106, F109, F113 and F114 have already moved by over 1 Å, with Al94–F114 formed, and Al87–F106, Al89–F109, Al94–F113 and Al96–F114 parted. No saddle was located for that, and one may lie higher."]}, "run_times": ["search for the step's paths with the learned potential PET-MAD and D3(BJ), 2 runs (119 atoms): 7,300 to 10,673 s each on 16 vCPUs (AMD EPYC).", "starts for a second search with the learned potential PET-MAD and D3(BJ), 2 runs (119 atoms): 248 to 258 s each on 8 vCPUs (Intel Xeon).", "searches for saddles and their ends with a learned potential, and not DFT, 2 runs (119 atoms): 84 to 189 s each on one shared H100.", "r²SCAN+rVV10 relaxation in VASP, with the learned potential PET-MAD choosing the steps, 14 runs (114 to 119 atoms): 203 to 1,511 s each on 32 vCPUs (AMD EPYC, Intel Xeon).", "r²SCAN+rVV10 single point in VASP, after a rough start in RPBE, 20 runs (114 to 119 atoms): 159 to 744 s each on 32 vCPUs (AMD EPYC, Intel Xeon).", "r²SCAN+rVV10 relaxation of a molecule in VASP, with the learned potential PET-MAD choosing the steps, 4 runs (2 to 3 atoms): 79 to 112 s each on 8 vCPUs (AMD EPYC, Intel Xeon).", "r²SCAN+rVV10 single point of a molecule in VASP, after a rough start in RPBE, 4 runs (2 to 3 atoms): 76 to 108 s each on 8 vCPUs (AMD EPYC, Intel Xeon).", "r²SCAN+rVV10 search for saddles and their ends in VASP, with the learned potential PET-MAD choosing the steps, 2 runs (119 atoms): 3,879 to 8,832 s each on 32 vCPUs (AMD EPYC).", "search for the lowest product with the learned potential PET-MAD and D3(BJ) (119 atoms): 331 s on 16 vCPUs (AMD EPYC).", "rev-vdW-DF2 single point of a molecule in VASP, after a rough start in RPBE, 4 runs (2 to 3 atoms): 27 to 38 s each on 8 vCPUs (AMD EPYC, Intel Xeon).", "RPBE single point of a molecule in VASP, after a rough start in RPBE, 4 runs (2 to 3 atoms): 16 to 20 s each on 8 vCPUs (AMD EPYC, Intel Xeon).", "HSE06-D3(BJ) single point of a molecule in VASP, after a rough start in RPBE, 4 runs (2 to 3 atoms): 23 to 31 s each on 8 vCPUs (AMD EPYC, Intel Xeon).", "rev-vdW-DF2 single point in VASP, after a rough start in RPBE, 10 runs (114 to 119 atoms): 129 to 268 s each on 16 vCPUs (AMD EPYC, Intel Xeon).", "RPBE single point in VASP, after a rough start in RPBE, 10 runs (114 to 119 atoms): 107 to 242 s each on 16 vCPUs (AMD EPYC, Intel Xeon).", "HSE06-D3(BJ) single point in VASP, after a rough start in RPBE, 10 runs (114 to 119 atoms): 228 to 627 s each on 32 vCPUs (AMD EPYC, Intel Xeon).", "r²SCAN+rVV10 force constants by finite differences in VASP, 9 runs (114 to 119 atoms): 2,087 to 6,951 s each on 32 vCPUs (AMD EPYC, Intel Xeon).", "r²SCAN+rVV10 force constants by finite differences in VASP, 4 runs (2 to 3 atoms): 263 to 425 s each on 8 vCPUs (AMD EPYC, Intel Xeon)."]}